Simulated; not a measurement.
{"formula": "SrAgScSe3", "space_group": "Pnma", "property": "Bader charges", "method": {"name": "r²SCAN, with Bader's analysis of the density", "program": "our DFT code", "known_error": "In our tests on over 100 crystals, our DFT code's and VASP's mean charges of an element differed by 0.01 e in the median, and by about 0.3 e at most, in perchlorates, where our DFT code's match a calculation with all the electrons."}, "notes": ["Sites are numbered by element in the order of the structure's list, and are given only where an element's atoms differ by 0.05 e or more.", "A Bader charge is not an oxidation state: in a salt it's usually smaller, and in an alloy it also counts how the atoms share the space.", "Our own script averages the atoms' charges, and gives any maximum of the density on a bond between two like atoms of a non-metal or metalloid to those atoms.", "The remaining notes are on the crystal's structure and ground state.", "r²SCAN puts Cu's and Ag's filled d levels too high, so such a compound's gap is typically 0.6 to 1.1 eV too narrow, and can close."], "values": {"mean_charges_e": {"Ag": 0.13, "Sr": 1.53, "Sc": 1.81, "Se": -1.16}, "charges_of_unlike_sites_e": {"Se1": -0.98, "Se2": -1.2, "Se3": -1.3}, "mean_basin_volumes_Å3": {"Ag": 19.1, "Sr": 19.4, "Sc": 11.0, "Se": 32.1}}, "structure": {"cell": {"a": 13.66, "b": 4.068, "c": 10.499}, "sites": [["Ag", "4c", 0.0043, 0.25, 0.0917], ["Sr", "4c", 0.2692, 0.25, 0.5481], ["Sc", "4c", 0.4857, 0.25, 0.8328], ["Se", "4c", 0.1181, 0.25, 0.8651], ["Se", "4c", 0.1427, 0.25, 0.2622], ["Se", "4c", 0.4017, 0.25, 0.0657]], "relaxed_in": "r²SCAN", "starting_structure": "a calculated one from the Open Quantum Materials Database"}, "ground_state": {"method": "r²SCAN", "program": "our DFT code", "energy_above_hull_meV_per_atom": 16, "magnetic_order": "none"}, "run_times": {"this_property": ["Our DFT code, r²SCAN single point with Bader charges (24 atoms, 72 k-points): 34 s on 16 vCPUs (Intel Xeon)."]}}